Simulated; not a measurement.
{"formula": "BaIrCuAl5", "space_group": "Imm2", "property": "plasma frequency and Fermi velocity", "method": {"name": "r²SCAN", "program": "The DFT code and BoltzTraP2 26.3.1", "known_error": "In our tests on 28 metals, its plasma frequencies missed the measured ones by 13% in the median and were mostly too high, most of all in the magnets Fe and FeSn, at 1.7 and 2.6 times the measured."}, "notes": ["BoltzTraP2 interpolated the bands from 244 irreducible k-points. The sums over the Fermi surface are at 300 K, without spin–orbit coupling. The plasma frequency is Drude's, unscreened. All electrons are taken to have one mean free path λ, which isn't calculated. Correlations that make electrons heavier are left out."], "values": {"plasma_frequency_eV": 4.3, "rms_fermi_velocity_1e5_m_per_s": 7.15, "resistivity_times_mean_free_path_1e-16_ohm_m2": 20.2, "lowest_plasma_frequency_eV": 3.38, "highest_plasma_frequency_eV": 5.49, "resistivity_times_mean_free_path_along_best_axis_1e-16_ohm_m2": 12.7, "resistivity_times_mean_free_path_along_worst_axis_1e-16_ohm_m2": 30.0}, "structure": {"cell": {"a": 4.126, "b": 7.247, "c": 10.328}, "sites": [["Ba", "2a", 0, 0, 0], ["Ir", "2b", 0, 0.5, 0.2216], ["Cu", "2b", 0, 0.5, 0.7632], ["Al", "2b", 0, 0.5, 0.9904], ["Al", "4d", 0, 0.1862, 0.6634], ["Al", "4d", 0, 0.1885, 0.3333]], "relaxed_in": "r²SCAN", "starting_structure": "a calculated one from the Open Quantum Materials Database"}, "ground_state": {"method": "r²SCAN", "program": "dft", "energy_above_hull_meV_per_atom": 15, "magnetic_order": "none"}, "notes_on_the_results": {"notes": ["The plasma frequency is 5.49 eV along a, 3.75 along c and 3.38 along b, with a root mean square of 4.30. On their own k-mesh, these sums have 0.27 states per eV and atom at the Fermi level.", "The resistivity times λ is 12.7 × 10⁻¹⁶ Ω m² along a, 27.1 along c and 30.0 along b, with a harmonic mean of 20.2."]}, "run_times": {"this_property": ["r²SCAN single point with band energies (8 atoms, 288 k-points, bands at 98 k-points): 17 s on 4 vCPUs (AMD EPYC).", "r²SCAN single point with band energies, 2 runs (8 atoms, 288 k-points): 14 s (bands at 244 k-points) and 15 s (bands at 320 k-points) on 16 vCPUs (AMD EPYC).", "BoltzTraP2, band interpolation and Boltzmann transport, 2 runs (8 atoms, 4 bands): 8 s (98 irreducible k-points) and 11 s (244 irreducible k-points) on 4 vCPUs (AMD EPYC).", "Together these used 10 vCPU-minutes."]}}